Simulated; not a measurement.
{"formula": "Ba3Cr2MoO9", "space_group": "P6_3/mmc", "property": "magnetic ground state among collinear orders", "method": {"name": "r²SCAN+U (U = 1 eV on Cr and 2.7 eV on Mo)", "program": "dft", "known_error": "On oxides and halides with a U in our tests, it told rightly whether a magnet has a net moment or is an antiferromagnet in 158 of 184, missed measured ordered moments by 0.3 μB on average, and gave an order to 10 of 11 that really have none. Its competing phases and elements may have used one too. Put on one zero, their energies agreed within 0.13 meV per atom in nine of ten, but about one magnetic run in fifty ended in another state."}, "notes": ["The moments are spins alone, and a site's is that within a sphere whose radius is about 0.4 of its atom's shortest bond.", "In our tests on oxides, the gap in r²SCAN with a U missed measured ones by 0.5 eV on average, and was about as often too wide as too narrow."], "caution": "Some of these results are doubtful; see the notes after them.", "values": {"magnetic_order": "antiferromagnetic", "kind_of_order_is_decided_in_this_method": true, "net_moment_μB_per_formula_unit": 0.0, "site_moments_μB": {"Cr": [2.3, -2.3], "Mo": [0.03, -0.03]}, "list_of_orders": [{"order": "the ground state's order (spins opposed in all of the Cr–Cr pairs at 2.58 Å and 2/3 at 5.53 Å)", "energy_meV_per_magnetic_atom": -60}, {"order": "spins opposed in all of the Cr–Cr pairs at 2.58 Å and all at 5.53 Å", "energy_meV_per_magnetic_atom": -58}, {"order": "spins opposed in all of the Cr–Cr pairs at 2.58 Å and 1/3 at 5.53 Å", "energy_meV_per_magnetic_atom": -54}, {"order": "spins opposed in all of the Cr–Cr pairs at 2.58 Å and none at 5.53 Å", "energy_meV_per_magnetic_atom": -40}, {"order": "parallel spins", "energy_meV_per_magnetic_atom": 0}]}, "structure": {"cell": {"a": 5.702, "c": 13.992}, "sites": [["Ba", "2b", 0, 0, 0.25], ["Ba", "4f", "1/3", "2/3", 0.1007], ["Cr", "4f", "1/3", "2/3", 0.6597], ["Mo", "2a", 0, 0, 0], ["O", "6h", 0.5162, 0.0324, 0.25], ["O", "12k", 0.1608, 0.3216, 0.5783]], "relaxed_in": "r²SCAN+U (U = 1 eV on Cr and 2.7 eV on Mo)", "starting_structure": "a calculated one from the Materials Project"}, "ground_state": {"method": "r²SCAN+U", "program": "dft", "energy_above_hull_meV_per_atom": 0}, "notes_on_the_results": {"notes": ["By their coarse meshes of k-points, the list's energies can be several meV off.", "Spins are opposed in all of the Cr–Cr pairs at 2.53 Å. The spins form alternating (102) layers, 1.2 to 1.4 Å apart.", "This is the lowest state found from ten collinear starts. The list's distances and energies, per Cr, are from rougher runs with fewer k-points, on the structure relaxed from parallel spins. With the two compared states relaxed and with the full k-points, this state lies 68 meV per Cr below parallel spins. The list leaves out further states, from −29 up."]}}